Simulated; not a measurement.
{"formula": "NaNdFeWO6", "space_group": "P2_1", "property": "band gap and magnetic moments under pressure", "method": {"name": "r²SCAN+U (U = 2.5 eV on Fe and 3 eV on W), from cells of slightly less and more volume with the shape and atoms relaxed, at 0 K", "program": "our DFT code", "known_error": "In our tests of r²SCAN on nine mostly stiff crystals without moments, the gap's dE/d ln V was on average 1.0 eV from the measured one and its dE/dP 7 meV per GPa, though a soft crystal's error per GPa can be many times that, and those tests say nothing of a magnet's slopes; none of those tests used our PAW files with 4f in the core."}, "notes": ["With 4f held in the core, the band edges are those of the other electrons, and the real crystal may have a 4f level between them.", "The slopes leave out spin–orbit coupling, which can change them.", "The remaining notes are on the crystal's structure and ground state.", "Nd is calculated as trivalent, with its 4f electrons held in the core, so their moment and levels are left out. Its PAW file is pslibrary's, regenerated with an added f projector that was set by agreement with VASP.", "The ground state's band edges weren't searched for again with spin–orbit coupling, so its gap with that may be too wide. VASP's runs for spin–orbit coupling didn't start from the ground state's filling of the orbitals, and with a U they may have ended in others.", "In our tests on oxides, the gap in r²SCAN with a U missed measured ones by 0.5 eV on average, and was about as often too wide as too narrow.", "With spin–orbit coupling a gap in r²SCAN+U is usually too narrow, so it needn't be nearer the real one than the gap without.", "The ground state's values with spin–orbit coupling are our DFT code's without it, plus the changes that VASP finds in r²SCAN+U, since our DFT code can't add it with our PAW files that hold 4f electrons in the core.", "r²SCAN+U can choose the wrong magnetic order, or give one to a crystal that really has none."], "caution": "Some of these results are doubtful; see the notes after them.", "values": {"gap_slope_with_pressure_meV_per_GPa": -28.2, "gap_slope_with_log_volume_eV": 3.74, "least_direct_gap_slope_with_log_volume_eV": null, "log_moment_slope_with_log_volume": 0.02, "hydrostatic_bulk_modulus_GPa": 133}, "structure": {"cell": {"a": 5.519, "b": 5.634, "c": 7.791, "beta": 89.96}, "sites": [["Na", "2a", 0.2443, 0, 0.5005], ["Nd", "2a", 0.2613, 0.0851, 0.0003], ["Fe", "2a", 0.2495, 0.5385, 0.254], ["W", "2a", 0.2453, 0.5333, 0.7325], ["O", "2a", 0.0355, 0.215, 0.2804], ["O", "2a", 0.0741, 0.2455, 0.7169], ["O", "2a", 0.1616, 0.5104, 0.9974], ["O", "2a", 0.3342, 0.56, 0.5079], ["O", "2a", 0.4448, 0.8009, 0.8063], ["O", "2a", 0.4781, 0.8355, 0.1939]], "relaxed_in": "r²SCAN+U (U = 2.5 eV on Fe and 3 eV on W)", "starting_structure": "a calculated one from the Materials Project"}, "ground_state": {"method": "r²SCAN+U", "program": "our DFT code", "energy_above_hull_meV_per_atom": 0, "band_gap_eV": 2.03, "band_gap_with_spin_orbit_eV": 1.9, "magnetic_order_without_4f_moments": "antiferromagnetic"}, "notes_on_the_results": {"notes": ["With 2% less and more volume (steps of 0.02 in ln V), and the shape and atoms relaxed, in the same magnetic order, the pressure changes by +2.78 and −2.52 GPa, which is a bulk modulus of 133 GPa. Each 1% of volume changes a by 0.33%, b by 0.39% and c by 0.28%, and the angles too.", "The r²SCAN+U gap changes by −73 meV when squeezed and by +77 meV when stretched, so dE/d ln V is 3.74 eV and dE/dP is −28.2 meV per GPa.", "The least direct gap changes by −65 meV when squeezed and by +75 meV when stretched. Those make no single slope. The squeezed side alone gives a dE/d ln V of 3.23 eV and the stretched side 3.76, and neither counts as a result.", "The integral of the spin density's size, which is 0.40 μB per atom, changes by −0.03% when squeezed and by +0.03% when stretched, so d ln m/d ln V is 0.02.", "The remaining notes are on the crystal's structure and ground state.", "The lowest calculated mixture of competing phases rests on the fitted energy of Fe, with which that metal's compounds are usually off by 0.1 eV for each of its atoms, and seldom by over 0.3. Alloys and other metal-rich compounds of Fe are left out in r²SCAN+U, and one of them might lower the mixture."]}, "run_times": {"this_property": ["Our DFT code, r²SCAN+U relaxation in a fixed cell, 7 runs (40 atoms, 80 k-points, spin-polarised): from 4.1 min (4 steps) to 8.3 min (6 steps) on 16 vCPUs (AMD EPYC), summing to 42 min.", "Our DFT code, r²SCAN+U single point with band energies, 3 runs (40 atoms, 80 k-points, spin-polarised): from 1.9 min (bands at 35 k-points) to 4.9 min (bands at 71 k-points) on 16 vCPUs (AMD EPYC), summing to 9.5 min.", "Together these used 14 vCPU-hours."]}}